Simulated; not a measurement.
{"formula": "CdCr2Se4", "space_group": "Fd-3m", "property": "the elastic constants, and the bulk, shear and Young's moduli", "method": {"name": "small strains, starting from the crystal as relaxed in SCAN", "program": "VASP 6.6.1", "run_in": "SCAN", "as_run": ["VASP strained the relaxed crystal, in SCAN."], "in_general": "The cell is strained slightly along each independent direction, its atoms are relaxed, and the elastic constants are read from the stresses, in the ground state's own method and magnetic order. The moduli are Hill's means for a dense polycrystal at 0 K. They say how a perfect crystal gives at first, and nothing of when it yields or breaks. Our DFT code, VASP or ABINIT gives the forces and stresses, and our own scripts fit the constants to them. Outside our DFT code they also relax the atoms, and they correct VASP's stress for its cutoff."}, "notes": ["VASP strained the relaxed crystal, in SCAN."], "caution": "Some of these results are doubtful; see the notes after them.", "structure": {"origin_choice": 2, "cell": {"a": 10.781}, "sites": [["Cd", "8a", 0.125, 0.125, 0.125], ["Cr", "16d", 0.5, 0.5, 0.5], ["Se", "32e", 0.2645, 0.2645, 0.2645]], "relaxed_in": "SCAN", "starting_structure": "a measured one from the Crystallography Open Database"}, "values": {"bulk_modulus_in_GPa": null, "shear_modulus_in_GPa": null, "Young's_modulus_in_GPa": null}, "notes_on_the_results": {"notes": ["Stiffness: no reliable result. A strained cell lies 0.2 meV per atom lower than it would if its stress were linear in the strain, so the stresses give no reliable elastic constants. That can happen where a strain lets an open shell's orbitals or spins settle into another state, or where the crystal is near an instability.", "A linear fit to the stresses all the same gives, in GPa, C₁₁ = 101, C₁₂ = 61.9, C₄₄ = 38.9 (atoms relaxed under strains of about 1%). Hill's mean of those gives a bulk modulus of 74.9 GPa and a shear modulus of 29.5 GPa. These numbers may be far off, and don't count as results."]}, "run_times": {"this_calculation": ["The learned potential PET-OMat, finite-difference Hessian to precondition DFT's relaxation, 3 runs (14 atoms): 10 to 12 s each on 4 vCPUs (AMD EPYC), summing to 33 s.", "VASP, SCAN relaxation in a fixed cell for the elastic constants, 2 runs (14 atoms, 6×6×6 k-mesh, spin-polarised, 3 steps): 22 to 31 min each on 32 vCPUs.", "VASP, SCAN relaxation in a fixed cell for the elastic constants (14 atoms, 6×6×6 k-mesh, spin-polarised, 2 steps): 16 min on 16 vCPUs (AMD EPYC).", "Together these used 33 vCPU-hours."]}}